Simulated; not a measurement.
{"guest": "Si", "face": "Ru(10-11)", "about": "Si on the face and between the atoms under it. That bears on whether it gathers at the face of a growing film of Ru, or is buried in it. The face was cut from the crystal with a = 2.71, c = 4.28 Å.", "coverage": "1 Si atom in the cell, or 1.5 on each nm²", "method": "Plane-wave PAW DFT in VASP 6.6.1, with its usual datasets at 450 eV. rev-vdW-DF2 made the structures, from the proposals of the learned potential PET-MAD. RPBE, BEEF-vdW and r²SCAN+rVV10 are single points on those, with all lengths scaled to each one's own lattice. The face is an ideal one, in a small cell with no other defect, and energies are electronic unless they say otherwise. The slab is Ru60, 10.5 Å thick with its lowest 20 atoms held, in a cell of 0.66 nm² by 24.1 Å. Its k-mesh is 3×3 for structures and 4×4 shifted for energies, which are extrapolated from a Gaussian smearing of 0.2 eV, and have a dipole correction. The slab's runs have no spin, and each state was tested for a magnet from one start in rev-vdW-DF2. Against rev-vdW-DF2's, lengths are +0.9% in RPBE, +0.8% in BEEF-vdW, -0.3% in r²SCAN+rVV10. A depth is measured from the surface that a ball of radius 4 Å traces as it rolls over the film's nuclei. An atom is on the face where that is negative, shallow down to 2.15 Å, and deep from there to 4.3 Å.", "search": "PET-MAD relaxed 153 starts of the atom, on the face and under it, and found 6 minima that leave the other atoms on their sites. DFT relaxed the lowest few of each zone, and also started in up to three shallow holes where PET-MAD has no minimum. A zone's state is the lowest that ended there. Any structure in which whole planes of the film had slid was set aside, even if lower, since these values are for the unfaulted film. PET-MAD then tried 44 bands between near minima, and 48 pushes of the atom. A top is the highest saddle that DFT converged on the lowest route that was found between two states, and was followed down on both sides. A route may begin at any site on the face whose depth is less than −0.8 Å, since moves along the face are taken to be easier. A lower state or route may exist, and a hop this near the face needn't have the bulk's barrier. Last, as a test, each buried state with a film atom over 0.6 Å off its clean site was shaken at random, by about 0.08 Å an atom, and relaxed again. One such shake can miss an unstable state.", "known_errors": ["Our check against measurements, mostly quoted ones, had only lone atoms in pure metals, with no halogen and only two on a lattice site. It added the interstitials' zero-point energies. For the deepest H's energy against the enthalpy of solution in the bulk, in 14 cases (H), rev-vdW-DF2 was off by a mean 0.11 eV (24% of their mean size), and by 21% in the changes between them, which met our mark. The first figure is 42% in RPBE, 52% in BEEF-vdW and 23% in r²SCAN+rVV10. For the face's state against the deepest, beside the enthalpy of segregation, in 15 cases (C, S, Si and H), rev-vdW-DF2 was off by a mean 0.29 eV (23% of their mean size), and by 56% in the changes between them, which missed our mark. The first figure is 25% in RPBE, 25% in BEEF-vdW and 30% in r²SCAN+rVV10. Those on a lattice site were off by 0.70 eV (50%) and 0.75 eV (79%), against measurements that we had marked beforehand as weak.", "For the barriers against measured ones, most of which are of diffusion in the bulk and were set beside the inner hop's, in 15 cases (C, H, N and O), rev-vdW-DF2 was off by a mean 0.24 eV (18% of their mean size), and by 34% in the changes between them, which missed our mark. The first figure is 17% in RPBE, 19% in BEEF-vdW and 19% in r²SCAN+rVV10.", "In random samples, the differences between a case's states and tops moved by a mean 0.01 eV (1% of their mean size) and at most 0.10 eV, in 174 cases, with two more k-points each way in rev-vdW-DF2. Lone atoms' formation energies then moved by a mean 0.01 eV (1% of their mean size) and at most 0.14 eV, in 171 cases. The Bader charges' grid wasn't tested.", "Our DFT code, a second code with its own datasets, differed on the energies between states and tops by a mean 0.02 eV (1% of their mean size) and at most 0.14 eV, in 122 cases, and in r²SCAN+rVV10 by a mean 0.02 eV (1% of their mean size) and at most 0.15 eV, in 122 cases. It didn't repeat the formation energies.", "On lattice sites, a larger slab moved those differences in rev-vdW-DF2 by a mean 0.11 eV (13% of their mean size) and at most 0.53 eV, in 18 cases, and the formation energies by a mean 0.09 eV (5% of their mean size) and at most 0.59 eV, in 20 cases.", "Between the atoms, a larger slab moved those differences in rev-vdW-DF2 by a mean 0.08 eV (4% of their mean size) and at most 0.37 eV, in 9 cases, and the formation energies by a mean 0.05 eV (4% of their mean size) and at most 0.20 eV, in 9 cases.", "With three times the starts, on the same potential, 1 of 119 states and 1 of 15 tops were new or over 0.05 eV lower."], "states": {"on the face": {"formation_energy_eV": {"from": "solid Si", "rev-vdW-DF2": -1.82, "RPBE": -1.71, "BEEF-vdW": -1.66, "r²SCAN+rVV10": -1.96, "range": "0.30 eV, 17% of their mean size", "signs": "agree"}, "in_rev-vdW-DF2": {"depth_Å": -1.89, "height_over_the_clean_face's_outermost_atoms_Å": 1.28, "nearest_neighbours_Å": {"Ru": [2.4, 2.4, 2.41, 2.41]}, "bader_charge_e": 0.47, "largest_move_of_a_film_atom_Å": 0.08, "strain_energy_of_the_film_without_its_guests_on_the_structures_mesh_eV": 0.14, "wavenumbers_cm-1": "262 272 292", "it_and_its_neighbours_Å": "Si 0.00 0.00 1.28; Ru 0.28 -2.03 0.04; Ru -2.02 -0.38 0.04; Ru -0.38 1.82 -0.25; Ru 1.85 0.22 -0.25"}}, "shallow": "No minimum was found that leaves the other atoms on their sites. DFT's starts there ended 5 with one of the film's atoms moved by over 1.5 Å. The lowest structure at that depth, with one of the film's atoms moved by over 1.5 Å, lies +1.14 eV from the state on the face, in rev-vdW-DF2 on the structures' mesh.", "deep": {"formation_energy_eV": {"from": "solid Si", "rev-vdW-DF2": 4.31, "RPBE": 3.86, "BEEF-vdW": 3.85, "r²SCAN+rVV10": 4.28, "range": "0.46 eV, 11% of their mean size", "signs": "agree"}, "energy_over_that_on_the_face_eV": {"rev-vdW-DF2": 6.12, "RPBE": 5.57, "BEEF-vdW": 5.51, "r²SCAN+rVV10": 6.23, "range": "0.72 eV, 12% of their mean size", "signs": "agree"}, "in_rev-vdW-DF2": {"depth_Å": 2.31, "height_over_the_clean_face's_outermost_atoms_Å": -2.45, "nearest_neighbours_Å": {"Ru": [2.2, 2.2, 2.21, 2.43, 2.49, 2.53, 2.63, 2.66]}, "bader_charge_e": 1.26, "largest_move_of_a_film_atom_Å": 0.99, "strain_energy_of_the_film_without_its_guests_on_the_structures_mesh_eV": 5.9, "wavenumbers_cm-1": "273 464 476", "it_and_its_neighbours_Å": "Si 0.00 0.00 -2.45; Ru 1.84 -0.76 -1.52; Ru -1.33 1.52 -1.58; Ru -0.81 -1.06 -4.22; Ru 0.81 1.20 -4.41; Ru -0.44 -0.55 -0.07; Ru 1.41 2.01 -1.84; Ru -0.24 -2.55 -1.86; Ru -2.39 -1.00 -1.86"}}}, "doubts": ["Some of these results are doubtful; see the notes after them."], "notes_on_the_results": {"doubts": ["The deep state isn't the lowest that was found. A structure with one of the film's atoms moved by over 1.5 Å lies 3.84 eV lower, in rev-vdW-DF2 on the structures' mesh, and such structures weren't sought for themselves."]}, "run_times": ["rev-vdW-DF2 single points on a crystal at several volumes in VASP, 2 runs (2 atoms): 370 to 395 s each on 16 vCPUs (AMD EPYC).", "RPBE single points on a crystal at several volumes in VASP, 2 runs (2 atoms): 23 to 45 s each on 16 vCPUs (AMD EPYC).", "BEEF-vdW single points on a crystal at several volumes in VASP, 2 runs (2 atoms): 384 to 395 s each on 16 vCPUs (AMD EPYC).", "r²SCAN+rVV10 single points on a crystal at several volumes in VASP, 2 runs (2 atoms): 132 to 367 s each on 16 vCPUs (AMD EPYC).", "a search with the learned potential PET-MAD, 5 runs (60 to 61 atoms): 20 to 5,095 s each on 16 vCPUs (AMD EPYC, Intel Xeon).", "rev-vdW-DF2 relaxation of a slab in VASP, with the learned potential PET-MAD choosing the steps, 12 runs (60 to 61 atoms): 1,117 to 5,855 s each on 16 vCPUs (AMD EPYC, Intel Xeon).", "rev-vdW-DF2 single point on a slab in VASP, with Bader's charges by critic2, 4 runs (60 to 61 atoms): 756 to 1,110 s each on 16 vCPUs (AMD EPYC).", "RPBE, BEEF-vdW and r²SCAN+rVV10 single points on a slab in VASP, 4 runs (60 to 61 atoms): 4,208 to 7,600 s each on 16 vCPUs (AMD EPYC, Intel Xeon).", "rev-vdW-DF2 test for spin in VASP (60 atoms): 2,128 s on 16 vCPUs (Intel Xeon).", "rev-vdW-DF2 test for spin, force constants of a guest, and single point without it in VASP, 3 runs (61 atoms): 4,630 to 5,115 s each on 16 vCPUs (AMD EPYC, Intel Xeon).", "rev-vdW-DF2 search for a saddle in VASP, with the learned potential PET-MAD choosing the steps, 3 runs (61 atoms): 2,313 to 4,690 s each on 16 vCPUs (AMD EPYC, Intel Xeon).", "rev-vdW-DF2 relaxations from a saddle's two sides in VASP, with the learned potential PET-MAD choosing the steps, 2 runs (61 atoms): 6,682 to 7,873 s each on 16 vCPUs (AMD EPYC, Intel Xeon)."]}